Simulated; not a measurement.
{"formula": "La2PdSn2", "space_group": "C2/m", "property": "Bader charges", "method": {"name": "r²SCAN, with Bader's analysis of the density", "program": "our DFT code", "known_error": "In our tests on over 100 crystals, our DFT code's and VASP's mean charges of an element differed by 0.01 e in the median, and by about 0.3 e at most, in perchlorates, where our DFT code's match a calculation with all the electrons."}, "notes": ["Sites are numbered by element in the order of the structure's list, and are given only where an element's atoms differ by 0.05 e or more.", "A Bader charge is not an oxidation state: in a salt it's usually smaller, and in an alloy it also counts how the atoms share the space.", "Our own script averages the atoms' charges, and gives any maximum of the density on a bond between two like atoms of a non-metal or metalloid to those atoms.", "Electrons between the atoms, as in an electride, count as an atom's unless the density has a maximum there.", "The values leave out spin–orbit coupling."], "caution": "The crystal's structure or ground state is in some doubt; see the notes after the results.", "values": {"mean_charges_e": {"La": 1.42, "Pd": -1.06, "Sn": -0.89}, "charges_of_unlike_sites_e": {"La1": 1.45, "La2": 1.38, "Sn1": -0.54, "Sn2": -1.24}, "mean_basin_volumes_Å3": {"La": 24.9, "Pd": 25.2, "Sn": 31.9}}, "structure": {"cell": {"a": 11.428, "b": 4.743, "c": 11.585, "beta": 117.89}, "sites": [["La", "4i", 0.0146, 0, 0.3356], ["La", "4i", 0.1867, 0, 0.1178], ["Pd", "4i", 0.2751, 0, 0.6598], ["Sn", "4i", 0.3513, 0, 0.44], ["Sn", "4i", 0.4782, 0, 0.1178]], "relaxed_in": "r²SCAN", "starting_structure": "a calculated one from the Alexandria database"}, "ground_state": {"method": "r²SCAN", "program": "our DFT code", "energy_above_hull_meV_per_atom": 15, "magnetic_order": "ferromagnetic", "kind_of_order_is_decided_in_this_method": false}, "notes_on_the_results": {"notes": ["The remaining notes are on the crystal's structure and ground state.", "The magnetic order is undecided, since the lowest states are too close to rank with confidence. DFT often gives a metal weak moments that the real one lacks, so this one's may not be real."]}, "run_times": {"this_property": ["Our DFT code, r²SCAN single point with Bader charges (10 atoms, 450 k-points, spin-polarised): 2.3 min on 16 vCPUs (AMD EPYC)."]}}